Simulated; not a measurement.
{"formula": "Bi4GeTe7", "space_group": "P-3m1", "property": "an insulator's quasiparticle gap, as photoemission measures it", "method": {"name": "G₀W₀, starting from the crystal as relaxed in r²SCAN+rVV10", "program": "dft", "settings": {"start": "PBE"}, "as_run": ["G₀W₀ from PBE, by the DFT code, on the structure that r²SCAN+rVV10 relaxed in the DFT code, with the screening's full dependence on frequency and without spin–orbit coupling or phonons."], "by_quantity": ["band gap, least direct gap: G₀W₀ from PBE"], "in_general": "One step of many-body perturbation theory corrects a starting functional's band edges for screened exchange and correlation. Excitons, phonons and spin–orbit coupling, which usually lower absorption edges, are left out. Started from r²SCAN it averaged 0.1 eV above 24 simple solids' measured gaps, and started from HSE06 0.3, scattering by 0.2. From r²SCAN, shallow filled d levels left gaps too narrow, by 1.4 eV in CuCl and 0.5 in ZnO, probably partly because our basis is incomplete. The DFT code calculates the quasiparticle levels. Our own scripts extrapolate them in plane waves and k-points, interpolate the corrections onto the crystal's denser bands, and for heavy atoms may estimate spin–orbit coupling from its effect in r²SCAN.", "caveats": ["One step of GW depends on its start. From PBE it usually leaves gaps too narrow, most with shallow filled d levels, or where it more than doubles PBE's gap.", "The real crystal has Ge and Bi partly mixed. This is an ordered model of it."]}, "notes": ["G₀W₀ from PBE, by the DFT code, on the structure that r²SCAN+rVV10 relaxed in the DFT code, with the screening's full dependence on frequency and without spin–orbit coupling or phonons."], "caution": "Some of these results are doubtful; see the notes after them.", "structure": {"cell": {"a": 4.359, "c": 24.436}, "sites": [["Bi", "2d", "1/3", "2/3", 0.1523], ["Bi", "2d", "1/3", "2/3", 0.4159], ["Ge", "1a", 0, 0, 0], ["Te", "1b", 0, 0, 0.5], ["Te", "2c", 0, 0, 0.2231], ["Te", "2d", "1/3", "2/3", 0.6549], ["Te", "2d", "1/3", "2/3", 0.9329]], "relaxed_in": "r²SCAN+rVV10", "starting_structure": "a calculated one from the Materials Project"}, "values": {"band_gap_by_G₀W₀_from_PBE_in_eV": 0.89, "least_direct_gap_by_G₀W₀_from_PBE_in_eV": 0.89, "excess_of_the_least_direct_gap_over_the_band_gap_by_G₀W₀_from_PBE_in_eV": 0}, "notes_on_the_results": {"notes": ["Band gap by G₀W₀: 0.89 eV, direct, at A.", "In PBE, G₀W₀'s two edge states lie 0.60 eV apart. With bare exact exchange in place of PBE's exchange and correlation they would lie 4.2 eV apart, so screening takes back 3.3 eV. The quasiparticles' weights Z are 0.75 at the top and 0.76 at the bottom.", "Convergence: 36 k-points, with the screening and the empty bands cut off at 100 eV, give an unconverged 0.79 eV. Extrapolating the mesh, from 16 and 36 points, changes that by +0.02 eV. Extrapolating the basis, by runs with harder PAW files and cutoffs of up to 260 eV on a coarser mesh, and by a remainder that is fitted to higher cutoffs in small cells, changes it by +0.08 eV. An edge lies between the mesh's points, where the correction is interpolated. The numerical error is about ±0.06 eV, mostly from the basis.", "Spin–orbit coupling on Bi and Te can narrow the gap by tenths of an eV or more where their p or d states form a band edge, above all a degenerate one. It leaves r²SCAN with little or no gap, so its effect isn't estimated."], "on_the_method": {"caveats": ["An edge lies between the mesh's points, where the correction is interpolated. The numerical error is about ±0.06 eV, mostly from the basis."], "uncertainty_of_the_calculation": {"band gap": "0.06 eV"}}}, "run_times": {"this_calculation": ["G₀W₀@PBE quasiparticle energies with their ground state, 3 runs (12 atoms): from 7.1 min (16 k-points, 1,006 bands, 100 eV screening cutoff) to 11 min (36 k-points, 1,006 bands, 100 eV screening cutoff) on 16 vCPUs, summing to 28 min.", "G₀W₀@PBE quasiparticle energies with their ground state, 2 runs (12 atoms, 4 k-points): 2.1 min (1,006 bands, 100 eV screening cutoff) and 3.7 min (1,092 bands, 105 eV screening cutoff) on 4 vCPUs (AMD EPYC).", "G₀W₀@PBE quasiparticle energies with their ground state (12 atoms, 4 k-points, 3,937 bands, 260 eV screening cutoff): 11 min on 60 vCPUs (AMD EPYC).", "r²SCAN+rVV10 single point with band energies (12 atoms, 98 k-points, bands at 5 k-points): 15 s on 4 vCPUs (AMD EPYC).", "r²SCAN single point, 2 runs (12 atoms): 7 s (27 k-points) and 13 s (144 k-points) on 4 vCPUs (AMD EPYC).", "r²SCAN single point with band energies (12 atoms, 98 k-points, bands at 39 k-points): 8 s on 16 vCPUs (AMD EPYC).", "r²SCAN single point with band energies, 2 runs (12 atoms, 98 k-points): 11 s (bands at 3 k-points) and 25 s (bands at 1 k-point) on 4 vCPUs (AMD EPYC).", "r²SCAN+SOC single point with band energies (12 atoms, 36 k-points, with a search for the band edges over many further k-points): 22 s on 16 vCPUs (AMD EPYC).", "Together these used 19 vCPU-hours."]}}